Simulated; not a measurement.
{"formula": "MnCr2RuO8", "space_group": "Cmmm", "property": "Mössbauer parameters", "of": {"nucleus": "99Ru"}, "method": {"name": "r²SCAN", "program": "dft", "known_error": "In our tests its isomer shifts missed 11 measured ones by 0.06 mm/s on average, of a range of 1.9."}, "notes": ["The parameters are for atoms at rest. Velocities are for the γ ray of 89.4 keV. They are calculated without the U, on the structure and in the magnetic order that r²SCAN+U gave. The coupling is eQVzz, for the excited level's tabulated quadrupole moment Q of +231 mb (Stone, IAEA, INDC(NDS)-0833, 2021).", "The hyperfine field rests on the calculated magnetic order, leaves out its orbital and dipolar parts, which can be as large, and isn't given as a value. In our tests on two oxides, with parallel spins, it was 0.9 and 2.9 times the measured one.", "The isomer shift is against Ru metal, from the density at the nucleus by a straight line that is fitted to the measured shifts of 11 sites. Four of those are complex ions, which we calculated in salts of our own choice. We haven't compared this nucleus's calculated couplings with measured ones.", "The gradients are those of the magnetic state, whose order, uneven filling of the orbitals or slight distortion can give a site a gradient or an asymmetry that the structure's symmetry forbids.", "The gradient at Ru depends on how its open d shell is filled, which spin–orbit coupling, left out here, can change. In our tests on four salts of Fe with nearly degenerate d orbitals, the splittings were mostly 1.6 to 3 times too large.", "The remaining notes are on the crystal's structure and ground state.", "r²SCAN+U can choose the wrong magnetic order, or give one to a crystal that really has none."], "caution": "The crystal's structure or ground state is in some doubt; see the notes after the results.", "structure": {"cell": {"a": 6.279, "b": 6.354, "c": 5.885}, "sites": [["Mn", "2a", 0, 0, 0], ["Cr", "4l", 0, 0.5, 0.2451], ["Ru", "2d", 0, 0, 0.5], ["O", "4g", 0.3025, 0, 0], ["O", "4h", 0.306, 0, 0.5], ["O", "8n", 0, 0.1949, 0.2464]], "relaxed_in": "r²SCAN+U (U = 1.7 eV on Mn and 1 eV on Cr)", "starting_structure": "a calculated one from the Alexandria database"}, "values": {"sites": {"Ru": {"isomer_shift_mm_per_s": -0.02, "quadrupole_coupling_mm_per_s": -0.96, "Vzz_1e21_V_per_m2": -12.3, "asymmetry": 0.58, "Vzz_axis": "along c", "contact_hyperfine_field_T": null}}}, "ground_state": {"method": "r²SCAN+U", "program": "dft", "energy_above_hull_meV_per_atom": 17, "magnetic_order": "antiferromagnetic", "kind_of_order_is_decided_in_this_method": false}, "notes_on_the_results": {"notes": ["At Ru the calculation gives a contact hyperfine field of size 31.3 T.", "By Löwdin's projections, Ru's d orbitals hold 6.10 electrons, and dxy + dx²−y² − (dxz + dyz)/2 − dz² is −0.17, with z along the axis of Vzz. These counts move charge from anions to cations, so they compare only between sites with like neighbours, and to about 0.03 electron. A positive imbalance makes Vzz more positive, but uneven p orbitals, which aren't counted, often outweigh it.", "The remaining notes are on the crystal's structure and ground state.", "The magnetic order is undecided, since the lowest states are too close to rank with confidence.", "The electrons with a U may settle in several states, and this is the lowest that a search found in this cell.", "The crystal comes out as a metal with its U, which suits insulators: a U favours moments, and an order of charges or orbitals that would open a gap can be missed.", "The ground state leaves out spin–orbit coupling, which is strong on Ru, and can change or remove the moments, and with them the order and any gap."]}, "run_times": {"this_property": ["r²SCAN single point (24 atoms, 36 k-points, spin-polarised): 39 s on 4 vCPUs (AMD EPYC).", "r²SCAN single point, 2 runs (24 atoms, 392 k-points, spin-polarised): 67 to 72 s each on 16 vCPUs (AMD EPYC).", "r²SCAN single point with electric field gradients, 2 runs (24 atoms, spin-polarised): 66 s (392 k-points) and 1.9 min (784 k-points) on 16 vCPUs (AMD EPYC).", "Together these used 88 vCPU-minutes."]}}